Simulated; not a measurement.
{"formula": "BiVO4", "space_group": "I4_1/a", "property": "point defect", "of": {"defect": "Ce on Bi's site"}, "method": {"name": "r²SCAN supercell at one k-point, searched from several starting structures in PBEsol, corrected for its size, and set against HSE06's band edges", "program": "VASP 6.6.1, with our DFT code for the band edges and the permittivity, and pydefect 0.10.1 for the correction", "known_error": "Levels of a 4f shell weren't checked against measurement, but in r²SCAN Eu's lay 1.1 and 2.9 eV nearer the valence band, in two crystals, than an empirical model of spectra puts them; formation energies were 0.5 eV off for Schottky and Frenkel pairs, nearly all in halides, and a like calculation of neutral oxygen vacancies was 0.8 eV off."}, "notes": ["Charges from +1 to −1 were calculated, in a supercell of 60 atoms whose images lie 10.0 Å apart. There, at one mean-value k-point, away from Γ, VASP relaxed nine defect structures with PBEsol, and then, with r²SCAN, the best at each charge that the defect held. A relaxation stops, often at its first step in the second functional, once it is predicted to gain under 4 meV more in the first or 8 meV in the second, and that gain is counted. One that runs out of steps may have up to 50 meV left. The size correction (after Kumagai and Oba) uses a static permittivity of 67 to 90 by axis.", "Where Ce has a partly filled d or f shell, its levels are less sure, since r²SCAN misplaces such a shell. Spin–orbit coupling is left out, though it is strong in the f shell of Ce.", "Only the nearest neighbours are listed, so longer bonds may be left out. In such a compound of Bi and V, HSE06's gap may be too wide as well as too narrow, and the levels' depths err with it. The edges' error also passes into the formation energies of charged states, and of those with a shallow or localised carrier.", "The remaining notes are on the crystal's structure and ground state.", "With spin–orbit coupling a gap in r²SCAN is usually too narrow, so it needn't be nearer the real one than the gap without."], "values": {"host_band_gap_eV": 3.29, "stable_charges": [1, 0], "transition_levels": [{"charges": "+1/0", "above_valence_band_eV": 1.87, "below_conduction_band_eV": 1.42}], "formation_energy_with_fermi_level_at_valence_band_top_eV": {"+1": -1.68, "0": 0.19, "-1": 3.55}, "formation_energy_with_fermi_level_in_mid_gap_eV": -0.03, "growth_for_these_energies": {"favours_the_defect": "most", "chemical_potentials_from_elements_at_0_K_eV": {"Ce": -6.81, "Bi": 0.0}, "in_equilibrium_with": ["solid CeVO₄ from the Materials Project"]}, "unpaired_electrons": {"+1": 0, "0": 1}, "capture_of_a_carrier": {"charge_before": 0, "captures": "hole", "zero_phonon_line_eV": 1.87, "relaxation_energy_eV": 0.6, "mean_phonon_energy_meV": 70, "huang_rhys_factor": 8.6, "classical_barrier_to_nonradiative_capture_eV": 0.67, "emission_peak_if_radiative_eV": 1.27, "emission_width_at_300_K_eV": 0.52}}, "structure": {"origin_choice": 2, "cell": {"a": 5.121, "c": 11.621}, "sites": [["Bi", "4a", 0, 0.25, 0.125], ["V", "4b", 0, 0.25, 0.625], ["O", "16f", 0.1391, 0.0011, 0.7037]], "relaxed_in": "r²SCAN", "starting_structure": "a measured one from the Crystallography Open Database"}, "ground_state": {"method": "r²SCAN", "program": "our DFT code", "energy_above_hull_meV_per_atom": 0, "magnetic_order": "none"}, "notes_on_the_results": {"notes": ["Aligned by the mean electrostatic potential, HSE06's valence-band top lies 0.46 eV below r²SCAN's, and its conduction-band bottom 0.42 eV above r²SCAN's, whose gap is 2.41 eV with the supercell's settings. These values leave out spin–orbit coupling, which narrows the ground state's gap by 0.14 eV. Unless it is said below, a deep level stays put while those edges move, so its depth changes by that edge's shift.", "No negative state was found to be stable in the gap (though the crossing (0/−1) lies only 0.06 eV inside the conduction band).", "At a charge of +1, it has 8 O at 2.34 to 2.42 Å, where Bi had 8 O at 2.43 to 2.47 Å. At a charge of 0, with one unpaired electron and 83% of the atoms' spin on one Ce, it has 8 O at 2.44 to 2.48 Å, where Bi had 8 O at 2.43 to 2.47 Å.", "At a charge of 0 the defect can capture a hole from the valence-band top, which frees 1.87 eV. The atoms then move, by 1.4 amu^½ Å in mass-weighted distance, and give 0.60 eV to phonons, so the emission peaks at 1.27 eV. Of that relaxation, 0.28 eV is the correction for the cell's size, mostly for the ions' polarisation beyond it. The motion and its forces are only those within the cell. By the forces that set off that motion, the phonons' mean energy is 70 meV, and so the Huang–Rhys factor is 8.6. That makes the band 0.48 eV wide at half its height in the cold, and 0.52 eV at 300 K. The two states' parabolas cross 0.67 eV up, which is the classical barrier to capture without light. Any error in HSE06's gap passes into these energies. Stiff modes rule the phonons' mean energy, so the Huang–Rhys factor is a lower bound. This isn't the light of a transition within Ce's own d or f shells, which wasn't calculated. In our tests in GaN, this method's emission peaks were 0.15 to 0.9 eV too low.", "O₂ is taken as no richer than at 1000 K and 1 bar, and all else is at 0 K. With the Fermi level less than 1.68 eV above the valence-band top its energy is below zero, so it would form until it had pushed the Fermi level back.", "The remaining notes are on the crystal's structure and ground state.", "The crystal's relaxation began in space group C2/c with 12 atoms in the primitive cell, and ended within 0.03 Å of the higher symmetry of space group I4_1/a.", "Without spin–orbit coupling, a wide gap in r²SCAN of an oxide of Bi is typically within about 10% of the measured edge of absorption."]}, "run_times": {"this_property": ["Our DFT code, r²SCAN single point (12 atoms, 75 k-points): 6 s on 4 vCPUs (AMD EPYC).", "Our DFT code, HSE06 single point with band energies (12 atoms, 75 k-points, bands at 5 k-points): 73 s on 16 vCPUs (AMD EPYC).", "Our DFT code, r²SCAN single point with band energies (12 atoms, 128 k-points, bands at 4 k-points): 7 s on 4 vCPUs (AMD EPYC).", "Our DFT code, r²SCAN DFPT Γ-point phonons, permittivity and Born charges with their ground state (12 atoms, 128 k-points, further k-points of its own for the field's response): 29 s on 16 vCPUs (AMD EPYC).", "Our DFT code, r²SCAN DFPT Γ-point phonons with their ground state (12 atoms, 432 k-points): 52 s on 16 vCPUs (Intel Xeon).", "pydefect, finite-size charge corrections, 11 runs: 2 s each on 4 vCPUs (Intel Xeon), summing to 22 s.", "Its runs, timed or not, include those on the perfect crystal, and any on an element, but not those behind its hull of competing phases."]}}